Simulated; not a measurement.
{"formula": "CeUCl6", "space_group": "P-6", "property": "Bader charges", "method": {"name": "r²SCAN+U (U = 1 eV on Ce and 1 eV on uranium), with Bader's analysis of the density", "program": "our DFT code", "known_error": "In our tests on over 100 crystals, our DFT code's and VASP's mean charges of an element differed by 0.01 e in the median, and by about 0.3 e at most, in perchlorates, where our DFT code's match a calculation with all the electrons."}, "notes": ["A Bader charge is not an oxidation state: in a salt it's usually smaller, and in an alloy it also counts how the atoms share the space.", "Our own script averages the atoms' charges, and gives any maximum of the density on a bond between two like atoms of a non-metal or metalloid to those atoms.", "The values leave out spin–orbit coupling.", "The remaining notes are on the crystal's structure and ground state.", "The ground state's moments on uranium are the spins alone, without the orbital moments that spin–orbit coupling brings. The real moments on uranium, and their order, may be quite different, or they may vanish.", "In our tests on UO₂, CeO₂ and CeF₃, the gap in r²SCAN+U was about 1 to 3 eV too narrow (against the measured gaps in Chen and Kaltsoyannis, J. Phys. Chem. C 126, 11426, 2022; Lukens et al., Chemical Science, 2023; and Itoh et al., Journal of Luminescence, 2009).", "With spin–orbit coupling a gap in r²SCAN+U is usually too narrow, so it needn't be nearer the real one than the gap without.", "r²SCAN+U can choose the wrong magnetic order, or give one to a crystal that really has none."], "caution": "The crystal's structure or ground state is in some doubt; see the notes after the results.", "structure": {"cell": {"a": 7.52, "c": 4.321}, "sites": [["Ce", "1a", 0, 0, 0], ["U", "1d", "1/3", "2/3", 0.5], ["Cl", "3j", 0.056, 0.4197, 0], ["Cl", "3k", 0.2763, 0.2472, 0.5]], "relaxed_in": "r²SCAN+U (U = 1 eV on Ce and 1 eV on uranium)", "starting_structure": "a calculated one from the Open Quantum Materials Database"}, "values": {"mean_charges_e": {"Ce": 2.13, "U": 2.16, "Cl": -0.71}, "mean_basin_volumes_Å3": {"Ce": 19.0, "U": 20.4, "Cl": 27.3}}, "ground_state": {"method": "r²SCAN+U", "program": "our DFT code", "energy_above_hull_meV_per_atom": 0, "magnetic_order": "antiferromagnetic"}, "notes_on_the_results": {"notes": ["The basins leave out 4% of the cell, where the density is under 0.001 electrons per bohr³.", "The remaining notes are on the crystal's structure and ground state.", "An order of the f orbitals strains the crystal by up to 0.4% and shifts atoms by up to 0.02 Å, which is averaged out in the structure that is given."]}, "run_times": {"this_property": ["Our DFT code, r²SCAN+U single point with Bader charges (16 atoms, 100 k-points, spin-polarised): 4.0 min on 16 vCPUs (Intel Xeon)."]}}